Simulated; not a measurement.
{"formula": "TbN", "space_group": "Fm-3m", "property": "relaxed structure and ground state", "method": {"name": "rev-vdW-DF2", "program": "VASP 6.6.1", "in_general": "The crystal is relaxed with density functional theory in VASP, a plane-wave PAW code, using rev-vdW-DF2, a nonlocal van der Waals functional, with spin. DFT starts from a learned potential's guess (PET-MAD or PET-OMat) where that lies near the starting structure, and from the starting structure too where the guess goes far. A few collinear magnetic orders are tried wherever a moment survives, and the relaxation keeps the starting symmetry unless such an order lowers it. All this is at 0 K, for perfectly ordered crystals, without zero-point energy, spin–orbit coupling or a Hubbard U. VASP gives the energies, forces and stresses, and our own optimiser moves the atoms and the cell, with the stress corrected for the finite cutoff.", "caveats": ["Holding 4f in the core can leave false steps in formation energy against La and Lu, which keep it in the valence. We haven't measured them in rev-vdW-DF2. A frozen 4f shell overstates the lanthanides' contraction. In our r²SCAN tests against measured cells, insulators' volumes were typically 2% too large with Pr or Nd and 1 to 2% too small with Dy to Tm, against 0.5% too large with Y, La or Lu.", "Our PAW files hold the 4f electrons of Tb in the core, as those of a trivalent ion, so its 4f moments and levels are left out unless a method treats that shell by name."]}, "notes": ["Tb is calculated as trivalent, with its 4f electrons held in the core, so their moment and levels are left out.", "Holding 4f in the core can leave false steps in formation energy against La and Lu, which keep it in the valence. We haven't measured them in rev-vdW-DF2. A frozen 4f shell overstates the lanthanides' contraction. In our r²SCAN tests against measured cells, insulators' volumes were typically 2% too large with Pr or Nd and 1 to 2% too small with Dy to Tm, against 0.5% too large with Y, La or Lu."], "values": {"volume_Å3_per_atom": 14.86, "density_g_per_cm3": 9.66, "formation_energy_eV_per_atom": -1.853, "band_gap_eV": 0.0, "magnetic_order_without_4f_moments": "none"}, "structure": {"cell": {"a": 4.917}, "sites": [["Tb", "4a", 0, 0, 0], ["N", "4b", 0.5, 0.5, 0.5]], "relaxed_in": "rev-vdW-DF2", "starting_structure": "a measured one from the Crystallography Open Database", "before_relaxation": {"space_group": "Fm-3m", "cell": {"a": 4.933}, "sites": [["Tb", "4a", 0, 0, 0], ["N", "4b", 0.5, 0.5, 0.5]]}}, "measured": ["Measured at an unlisted temperature: a = 4.933 Å (Wyckoff, Crystal Structures, volume 1, 1963; COD 9008735). The relaxed volume is 1.0% smaller."], "notes_on_the_results": {"notes": ["Relaxed TbN: space group Fm-3m, 2 atoms in the primitive cell, 14.86 Å³ per atom, 9.66 g/cm³", "Neighbours: Tb has 6 N at 2.46 Å and 12 Tb at 3.48 Å [TbN₆ octahedron]. N has 6 Tb at 2.46 Å.", "Formation energy: −1.853 eV per atom, from hcp Tb (space group P6_3/mmc) and N₂ molecules.", "Magnetism: no moments. No lower state came from starting with parallel spins. Tb's 4f moment is left out, since its 4f electrons are held in the core.", "Band gap (rev-vdW-DF2): none, as the valence and conduction bands overlap, by at least 0.03 eV. The density of states at the Fermi level, averaged over about 0.1 eV, is under 0.02 per eV per atom."]}, "run_times": {"this_calculation": ["VASP, rev-vdW-DF2 single point, 3 runs (2 atoms, light settings): from 13 s (6×6×6 k-mesh, spin-polarised) to 72 s (11×11×11 k-mesh, spin-polarised) on 16 vCPUs, summing to 1.7 min.", "The learned potential PET-OMat, finite-difference Hessian to precondition DFT's relaxation, 2 runs (2 atoms): 10 to 12 s each on 4 vCPUs (Intel Xeon).", "VASP, rev-vdW-DF2 relaxation, 2 runs (2 atoms, 3 steps): 29 s (15×15×15 k-mesh) and 33 s (12×12×12 k-mesh) on 16 vCPUs (Intel Xeon).", "VASP, rev-vdW-DF2 single point with band energies (2 atoms, 11×11×11 k-mesh, bands at 543 k-points): 26 s on 16 vCPUs (Intel Xeon).", "Together these used 52 vCPU-minutes."]}}